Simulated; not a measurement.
{"formula": "TlMnZrF7", "space_group": "Cmcm", "property": "relaxed structure and formation energy", "method": {"name": "r²SCAN+U (U = 1.7 eV on Mn)", "program": "our DFT code", "known_error": "On oxides and halides with a U in our tests, it missed measured formation enthalpies by 0.03 eV per atom and volumes by 1% on average. Its competing phases and elements may have used any of our builds. Put on one zero, their energies agreed within 0.13 meV per atom in nine of ten, but about one magnetic run in fifty ended in another state."}, "notes": ["The values with spin–orbit coupling rest on a further run, with no atom moved and the spins started along c. All the others leave it out. In our tests on six compounds, our DFT code and VASP differed by 0.01 eV per atom on average in the coupling's effect on the formation energy.", "The hull is built from a list of measured and predicted phases of these elements, in the same method. Most of those were relaxed by a learned potential and then loosely by DFT, which in a few left the potential's cell as it was.", "The energies of the metals with a U, and of O₂, F₂ and Cl₂, each have a shift that is fitted to measured formation enthalpies.", "In our tests on fluorides of Cr and Co, the method favoured the metal's higher valence by about 0.2 eV per metal atom, which bears on the energy above the hull.", "A label such as F1 counts that element's sites, in the structure's order.", "Our list of phases has no other structure of this formula, so none was compared.", "Its gap is called direct or indirect in the zone of the magnetic cell, which is twice as large as the crystal's primitive cell and folds its bands.", "In our tests on five chlorides and bromides, the gap in r²SCAN with a U was up to 1.5 eV too narrow. We have tested no fluoride, whose gap may be several eV too narrow.", "With spin–orbit coupling a gap in r²SCAN+U is usually too narrow, so it needn't be nearer the real one than the gap without.", "r²SCAN+U can choose the wrong magnetic order, or give one to a crystal that really has none."], "caution": "Some of these results are doubtful; see the notes after them.", "structure": {"cell": {"a": 6.679, "b": 10.962, "c": 8.299}, "sites": [["Tl", "4a", 0, 0, 0], ["Mn", "4c", 0, 0.3084, 0.25], ["Zr", "4c", 0, 0.6908, 0.25], ["F", "4c", 0, 0.5046, 0.25], ["F", "8f", 0, 0.2999, 0.506], ["F", "8g", 0.1828, 0.848, 0.25], ["F", "8g", 0.198, 0.1416, 0.25]], "relaxed_in": "r²SCAN+U (U = 1.7 eV on Mn)", "before_relaxation": {"source": "a measured one from the Crystallography Open Database", "space_group": "P2_1/m", "cell": {"a": 6.45, "b": 8.25, "c": 6.459, "beta": 118}, "sites": [["Tl", "2a", 0, 0, 0], ["Mn", "2e", 0.3157, 0.25, 0.6878], ["Zr", "2e", 0.6902, 0.25, 0.3107], ["F", "2e", 0.039, 0.25, 0.335], ["F", "2e", 0.336, 0.25, 0.0466], ["F", "2e", 0.489, 0.25, 0.496], ["F", "2e", 0.655, 0.25, 0.965], ["F", "2e", 0.952, 0.25, 0.656], ["F", "4f", 0.3052, 0.501, 0.6995]]}}, "values": {"formation_energy_eV_per_atom": -3.35, "energy_above_hull_meV_per_atom": 0, "band_gap_eV": 4.64, "gap_is_direct": false, "least_direct_gap_eV": 4.66, "density_g_per_cm3": 5.29, "volume_Å3_per_atom": 15.19, "magnetic_order": "antiferromagnetic", "kind_of_order_is_decided_in_this_method": false, "net_moment_μB_per_formula_unit": 0.0, "formation_energy_with_spin_orbit_eV_per_atom": -3.329, "band_gap_with_spin_orbit_eV": 4.36, "dimensions_of_bonding": 3, "is_polar": false, "nearest_neighbours_Å": {"Zr–F": 2.03, "Mn–F": 2.13, "Tl–F": 2.91}, "neighbours": {"Tl": "10 F (4 at 2.91, 4 at 2.93 and 2 at 3.29 Å) [8 more F at 3.93 to 4.00 Å]", "Mn": "7 F at 2.13 to 2.26 Å [MnF₇ pentagonal bipyramid]", "Zr": "7 F at 2.03 to 2.11 Å [ZrF₇ pentagonal bipyramid]", "F1": "1 Zr at 2.04 Å and 1 Mn at 2.15 Å (Zr–F–Mn 180°)", "F2": "1 Zr at 2.03 Å, 1 Mn at 2.13 Å (Zr–F–Mn 175°) and 1 Tl at 3.29 Å", "F3 and F4": "1 Zr at 2.09 to 2.11 Å, 1 Mn at 2.16 to 2.26 Å (Zr–F–Mn 111 to 114°) and 2 Tl at 2.91 to 2.93 Å"}, "shortest_distances_of_other_pairs_Å": {"Mn–Zr": 3.58, "Tl–Mn": 3.97, "Tl–Zr": 3.97}, "lowest_mixture_of_other_formulas": [{"formula": "TlZrF5", "space_group": "P2_1/c", "share_of_atoms": 0.7, "formation_energy_eV_per_atom": -3.509, "structure_is_from": "the Materials Project"}, {"formula": "MnF2", "space_group": "P4_2/mnm", "share_of_atoms": 0.3, "formation_energy_eV_per_atom": -2.953, "structure_is_from": "the Materials Project"}], "energy_above_that_mixture_meV_per_atom": -7}, "measured": ["Measured at 293 K, in space group P2_1/m: a = 6.450 Å, b = 8.250 Å, c = 6.459 Å and β = 118.00° (El-Ghozzi et al., Journal of Solid State Chemistry, 1994; COD 1545999). The relaxed volume is 0.1% larger. The relaxed crystal is more symmetric than the measured one: its cell's shape differs by strains of up to 1.0%, and its atoms are displaced by up to 0.10 Å.", "Measured on ZrMnTlF7 (P21/m): volume 15.17 Å³/atom (293 K, diffraction)."], "notes_on_the_results": {"notes": ["DFT reaches this structure both by itself and after a learned potential has taken the relaxation's first steps. Its relaxation looked for no distortion of lower symmetry, except any that an order of spins or orbitals brings. A separate calculation of its harmonic phonons, in the same method, gave an imaginary mode. That may mean that the crystal would distort at 0 K, but in a metal or a magnet it can also be only an error of that calculation. These values are for the structure as given.", "The lowest orders that were compared lie within 1 meV per magnetic atom of each other, so in this method the crystal would order only below about 10 K, if at all, unless other pairs of spins couple more strongly.", "The crystal's relaxation began in space group P2_1/m with 20 atoms in the primitive cell, and ended within 0.03 Å of the higher symmetry of space group Cmcm.", "Through its 10 F, Tl shares faces with 2 Tl, 2 Mn and 2 Zr, and corners with 4 Mn and 4 Zr. Through its 7 F, Mn shares faces with 2 Tl, edges with 2 Zr, and corners with 4 Tl and 3 Zr. Through its 7 F, Zr shares faces with 2 Tl, edges with 2 Mn, and corners with 4 Tl and 3 Mn.", "The formation energy is relative to hcp Tl, Mn's fitted energy, ω-Zr (not its usual form) and F₂'s fitted energy.", "The relaxed crystal is itself among the listed phases, and the Materials Project or the COD lists a sample in its space group.", "The magnetic order is undecided, since the lowest states are too close to rank with confidence.", "The gap depends on the order: in r²SCAN+U and on the same k-points, another state, with a net moment of 5.0 μB per formula unit, has a gap that is 0.20 eV narrower.", "Occupations of the d shells' natural orbitals, out of 1 for each spin, with U = 1.7 eV on Mn: Mn, majority 1.00 × 3, 0.99 × 2 and minority 0.06, 0.05, 0.04, 0.02 × 2.", "Its band edges weren't searched for again with spin–orbit coupling, so its gap with that may be too wide."]}, "run_times": {"relaxation_and_ground_state": ["Our DFT code, r²SCAN+U single point, 7 runs (20 atoms, spin-polarised): from 14 s to 25 s (both of those: 45 k-points, light settings) on 4 vCPUs, summing to 2.1 min.", "Our DFT code, r²SCAN+U single point, 7 runs (40 atoms, spin-polarised, light settings): from 13 s (24 k-points) to 17 s (32 k-points) on 16 vCPUs (AMD EPYC), summing to 1.7 min.", "Our DFT code, r²SCAN+U relaxation, 3 runs (20 atoms, spin-polarised): from 32 s (3×3×3 k-mesh, 5 steps) to 89 s (32 k-points, 8 steps) on 4 vCPUs, summing to 2.9 min.", "Our DFT code, r²SCAN+U relaxation, 3 runs (spin-polarised): from 15 s (20 atoms, 144 k-points, 2 steps) to 65 s (40 atoms, 24 k-points, 7 steps) on 16 vCPUs, summing to 2.1 min.", "Our DFT code, r²SCAN+U single point with band energies, 3 runs (40 atoms, spin-polarised): from 24 s (12 k-points, bands at 13 k-points) to 85 s (72 k-points, bands at 95 k-points) on 16 vCPUs (AMD EPYC), summing to 2.7 min.", "Our DFT code, r²SCAN+U+SOC single point with band energies (40 atoms, 12 k-points, bands at 13 k-points): 4.5 min on 16 vCPUs (AMD EPYC).", "Together these used 3.3 vCPU-hours."]}}